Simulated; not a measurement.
{"guest": "O", "face": "W(110)", "about": "O on the face and between the atoms under it. That bears on whether it gathers at the face of a growing film of W, or is buried in it.", "coverage": "1 O atom in the cell, or 1.8 on each nm²", "method": "Plane-wave PAW DFT in VASP 6.6.1, with its usual datasets at 450 eV. rev-vdW-DF2 made the structures, from the proposals of the learned potential PET-MAD. RPBE, BEEF-vdW and r²SCAN+rVV10 are single points on those, with all lengths scaled to each one's own lattice. The face is an ideal one, in a small cell with no other defect, and energies are electronic unless they say otherwise. The slab is W48, 11.1 Å thick with its lowest 16 atoms held, in a cell of 0.57 nm² by 24.7 Å. Its k-mesh is 3×3 for structures and 5×5 for energies, which are extrapolated from a Gaussian smearing of 0.2 eV, and have a dipole correction. The slab's runs have no spin, and each state was tested for a magnet from one start in rev-vdW-DF2. Against rev-vdW-DF2's, lengths are +0.8% in RPBE, +0.5% in BEEF-vdW, -0.1% in r²SCAN+rVV10. A depth is measured from the surface that a ball of radius 4 Å traces as it rolls over the film's nuclei. An atom is on the face where that is negative, shallow down to 2.15 Å, and deep from there to 4.3 Å.", "search": "PET-MAD relaxed 68 starts of the atom, on the face and under it, and found 6 minima that leave the other atoms on their sites. DFT relaxed the lowest few of each zone, and also started in up to three shallow holes where PET-MAD has no minimum. A zone's state is the lowest that ended there. Any structure in which whole planes of the film had slid was set aside, even if lower, since these values are for the unfaulted film. PET-MAD then tried 0 bands between near minima, and 48 pushes of the atom. A top is the highest saddle that DFT converged on the lowest route that was found between two states, and was followed down on both sides. A route may begin at any site on the face whose depth is less than −0.8 Å, since moves along the face are taken to be easier. A lower state or route may exist, and a hop this near the face needn't have the bulk's barrier.", "known_errors": ["Our check against measurements, mostly quoted ones, had only lone atoms in pure metals, with no halogen and only two on a lattice site. It added the interstitials' zero-point energies. For the deepest H's energy against the enthalpy of solution in the bulk, in 14 cases (H), rev-vdW-DF2 was off by a mean 0.11 eV (24% of their mean size), and by 21% in the changes between them, which met our mark. The first figure is 42% in RPBE, 52% in BEEF-vdW and 23% in r²SCAN+rVV10. For the face's state against the deepest, beside the enthalpy of segregation, in 15 cases (C, S, Si and H), rev-vdW-DF2 was off by a mean 0.29 eV (23% of their mean size), and by 56% in the changes between them, which missed our mark. The first figure is 25% in RPBE, 25% in BEEF-vdW and 30% in r²SCAN+rVV10. Those on a lattice site were off by 0.70 eV (50%) and 0.75 eV (79%), against measurements that we had marked beforehand as weak.", "For the barriers against measured ones, most of which are of diffusion in the bulk and were set beside the inner hop's, in 15 cases (C, H, N and O), rev-vdW-DF2 was off by a mean 0.24 eV (18% of their mean size), and by 34% in the changes between them, which missed our mark. The first figure is 17% in RPBE, 19% in BEEF-vdW and 19% in r²SCAN+rVV10.", "In random samples, the differences between a case's states and tops moved by a mean 0.01 eV (1% of their mean size) and at most 0.10 eV, in 174 cases, with two more k-points each way in rev-vdW-DF2. Lone atoms' formation energies then moved by a mean 0.01 eV (1% of their mean size) and at most 0.14 eV, in 171 cases. The Bader charges' grid wasn't tested.", "Our DFT code, a second code with its own datasets, differed on the energies between states and tops by a mean 0.02 eV (1% of their mean size) and at most 0.14 eV, in 122 cases, and in r²SCAN+rVV10 by a mean 0.02 eV (1% of their mean size) and at most 0.15 eV, in 122 cases. It didn't repeat the formation energies.", "On lattice sites, a larger slab moved those differences in rev-vdW-DF2 by a mean 0.11 eV (13% of their mean size) and at most 0.53 eV, in 18 cases, and the formation energies by a mean 0.09 eV (5% of their mean size) and at most 0.59 eV, in 20 cases.", "Between the atoms, a larger slab moved those differences in rev-vdW-DF2 by a mean 0.08 eV (4% of their mean size) and at most 0.37 eV, in 9 cases, and the formation energies by a mean 0.05 eV (4% of their mean size) and at most 0.20 eV, in 9 cases.", "With three times the starts, on the same potential, 1 of 119 states and 1 of 15 tops were new or over 0.05 eV lower."], "states": {"on the face": {"formation_energy_eV": {"from": "H2O less H2, in the gas", "rev-vdW-DF2": -1.95, "RPBE": -1.53, "BEEF-vdW": -1.79, "r²SCAN+rVV10": -2.01, "range": "0.48 eV, 26% of their mean size", "signs": "agree"}, "in_rev-vdW-DF2": {"depth_Å": -1.54, "height_over_the_clean_face's_outermost_atoms_Å": 1.23, "nearest_neighbours_Å": {"W": [2.06, 2.07, 2.07]}, "bader_charge_e": -1.1, "largest_move_of_a_film_atom_Å": 0.1, "strain_energy_of_the_film_without_its_guests_on_the_structures_mesh_eV": 0.13, "wavenumbers_cm-1": "334 360 513", "it_and_its_neighbours_Å": "O 0.00 0.00 1.23; W 0.96 1.36 0.01; W 0.90 -1.45 0.06; W -1.67 0.37 0.06"}}, "shallow": "No minimum was found that leaves the other atoms on their sites. DFT's starts there ended 2 on the face.", "deep": {"formation_energy_eV": {"from": "H2O less H2, in the gas", "rev-vdW-DF2": 2.83, "RPBE": 3.43, "BEEF-vdW": 3.19, "r²SCAN+rVV10": 3.07, "range": "0.60 eV, 19% of their mean size", "signs": "agree"}, "energy_over_that_on_the_face_eV": {"rev-vdW-DF2": 4.78, "RPBE": 4.96, "BEEF-vdW": 4.98, "r²SCAN+rVV10": 5.08, "range": "0.30 eV, 6% of their mean size", "signs": "agree"}, "in_rev-vdW-DF2": {"depth_Å": 3.41, "height_over_the_clean_face's_outermost_atoms_Å": -3.63, "nearest_neighbours_Å": {"W": [1.96, 1.96, 2.01, 2.01]}, "bader_charge_e": -1.25, "largest_move_of_a_film_atom_Å": 0.36, "strain_energy_of_the_film_without_its_guests_on_the_structures_mesh_eV": 1.61, "wavenumbers_cm-1": "389 585 782", "it_and_its_neighbours_Å": "O 0.00 0.00 -3.63; W -0.48 -0.67 -1.85; W 1.01 1.43 -4.51; W 0.97 -1.57 -4.43; W -1.80 0.40 -4.43"}}}, "barriers": {"rates": "By transition-state theory for one atom, at kT/h over the highest in free energy of the top and the two states, with no tunnelling or count of equivalent paths. Only that atom vibrates, harmonically and as in rev-vdW-DF2, with modes under 50 cm⁻¹ raised to that. At a top it has the two modes across its own motion.", "°C": [200, 300, 400], "from the face to the deep state": {"route": "PET-MAD's route has 1 saddle.", "inward": {"barrier_eV": {"rev-vdW-DF2": 5.35, "RPBE": 5.54, "BEEF-vdW": 5.55, "r²SCAN+rVV10": 5.66, "range": "0.31 eV, 6% of their mean size"}, "rev-vdW-DF2_zero_point_change_to_the_top_eV": 0.01, "rev-vdW-DF2_prefactor_at_300_°C_per_s": "4.3e+12", "log10_rate_constant_per_s": {"rev-vdW-DF2": [-44.5, -34.5, -27.5], "RPBE": [-46.5, -36.2, -28.9], "BEEF-vdW": [-46.6, -36.3, -29.0], "r²SCAN+rVV10": [-47.8, -37.2, -29.8], "range": [3.3, 2.7, 2.3]}}, "outward": {"barrier_eV": {"rev-vdW-DF2": 0.56, "RPBE": 0.58, "BEEF-vdW": 0.57, "r²SCAN+rVV10": 0.58, "range": "0.02 eV, 3% of their mean size"}, "rev-vdW-DF2_zero_point_change_to_the_top_eV": -0.02, "rev-vdW-DF2_prefactor_at_300_°C_per_s": "7.3e+12", "log10_rate_constant_per_s": {"rev-vdW-DF2": [7.0, 8.1, 8.8], "RPBE": [6.8, 7.9, 8.7], "BEEF-vdW": [7.0, 8.0, 8.8], "r²SCAN+rVV10": [6.9, 8.0, 8.7], "range": [0.2, 0.2, 0.1]}}, "top_in_rev-vdW-DF2": {"depth_Å": 2.06, "height_over_the_clean_face's_outermost_atoms_Å": -2.32, "nearest_neighbours_Å": {"W": [1.95, 1.95, 1.99, 2.17, 2.3]}, "bader_charge_e": -1.25, "largest_move_of_a_film_atom_Å": 0.29, "strain_energy_of_the_film_without_its_guests_on_the_structures_mesh_eV": 1.86, "wavenumbers_cm-1": "592 816", "it_and_its_neighbours_Å": "O 0.00 0.00 -2.32; W -1.20 1.52 -2.12; W 1.83 -0.62 -2.12; W -1.14 -1.62 -2.13; W 0.27 0.38 -4.44; W 0.29 0.41 -0.08"}, "minima_on_its_two_sides_in_rev-vdW-DF2": {"outer": {"is": "on the face", "depth_Å": -1.55, "eV_against_the_top_on_the_structures_mesh": -5.3}, "inner": {"is": "deep", "depth_Å": 2.64, "eV_against_the_top_on_the_structures_mesh": -0.48}}}}, "run_times": ["rev-vdW-DF2 single points on a crystal at several volumes in VASP (1 atoms): 403 s on 16 vCPUs (AMD EPYC).", "RPBE single points on a crystal at several volumes in VASP (1 atoms): 21 s on 16 vCPUs (AMD EPYC).", "BEEF-vdW single points on a crystal at several volumes in VASP (1 atoms): 228 s on 16 vCPUs (Intel Xeon).", "r²SCAN+rVV10 single points on a crystal at several volumes in VASP (1 atoms): 94 s on 16 vCPUs (AMD EPYC).", "a search with the learned potential PET-MAD, 5 runs (48 to 49 atoms): 14 to 328 s each on 16 vCPUs (AMD EPYC).", "rev-vdW-DF2 relaxation of a slab in VASP, with the learned potential PET-MAD choosing the steps, 10 runs (48 to 49 atoms): 596 to 5,758 s each on 16 vCPUs (AMD EPYC, Intel Xeon).", "rev-vdW-DF2 single point on a slab in VASP, with Bader's charges by critic2, 5 runs (48 to 49 atoms): 610 to 1,092 s each on 16 vCPUs (AMD EPYC).", "RPBE, BEEF-vdW and r²SCAN+rVV10 single points on a slab in VASP, 4 runs (48 to 49 atoms): 2,168 to 4,528 s each on 16 vCPUs (AMD EPYC, Intel Xeon).", "rev-vdW-DF2 test for spin in VASP (48 atoms): 1,117 s on 16 vCPUs (AMD EPYC).", "rev-vdW-DF2 test for spin, force constants of a guest, and single point without it in VASP, 3 runs (49 atoms): 2,413 to 5,615 s each on 16 vCPUs (AMD EPYC).", "rev-vdW-DF2 search for a saddle in VASP, with the learned potential PET-MAD choosing the steps (49 atoms): 1,434 s on 16 vCPUs (AMD EPYC).", "rev-vdW-DF2 relaxations from a saddle's two sides in VASP, with the learned potential PET-MAD choosing the steps (49 atoms): 2,944 s on 16 vCPUs (Intel Xeon).", "rev-vdW-DF2 band between two minima in VASP, with the learned potential PET-MAD choosing the steps (49 atoms): 14,981 s on 32 vCPUs (AMD EPYC).", "rev-vdW-DF2 relaxation of a molecule, and its single points in four functionals, in VASP, 2 runs (2 to 3 atoms): 132 to 209 s each on 16 vCPUs (AMD EPYC)."]}